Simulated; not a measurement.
{"formula": "Ca2FeWO6", "space_group": "P2_1/c", "property": "vacancy", "of": {"defect": "Ca vacancy", "charge": 0}, "method": {"name": "r²SCAN+U (U = 2.5 eV on Fe and 3 eV on W) supercell, relaxed in a fixed cell", "program": "dft", "known_error": ""}, "notes": ["It is in an antiferromagnetic supercell of 80 atoms that repeats every 10.9 Å.", "In the compound the chemical potential of Ca is at most its element's, and wherever it is lower, the vacancy costs less by as much.", "Only the neutral defect was calculated, though in a crystal with a gap a charged one may cost less.", "The values leave out spin–orbit coupling.", "The remaining notes are on the crystal's structure and ground state.", "In our tests on oxides, the gap in r²SCAN with a U missed measured ones by 0.5 eV on average, and was about as often too wide as too narrow.", "r²SCAN+U can choose the wrong magnetic order, or give one to a crystal that really has none."], "caution": "The crystal's structure or ground state is in some doubt; see the notes after the results.", "values": {"formation_energy_with_its_atom_put_in_its_element_eV": 5.56, "element_as": "fcc Ca (space group Fm-3m)", "change_of_net_moment_muB": 2.0}, "structure": {"cell": {"a": 5.445, "b": 5.675, "c": 9.448, "beta": 126.05}, "sites": [["Ca", "4e", 0.2629, 0.0599, 0.7473], ["Fe", "2a", 0, 0, 0], ["W", "2d", 0.5, 0, 0.5], ["O", "4e", 0.1588, 0.0317, 0.2576], ["O", "4e", 0.261, 0.6847, 0.0471], ["O", "4e", 0.3723, 0.2181, 0.0528]], "relaxed_in": "r²SCAN+U (U = 2.5 eV on Fe and 3 eV on W)", "starting_structure": "a calculated one from the Materials Project"}, "ground_state": {"method": "r²SCAN+U", "program": "dft", "energy_above_hull_meV_per_atom": 0, "magnetic_order": "antiferromagnetic"}, "notes_on_the_results": {"notes": ["Relaxing moves the nearest atoms: 8 O by 0.07 to 0.18 Å outwards.", "The crystal's gap in r²SCAN+U is 1.77 eV, and the vacancy leaves 6.0 empty states in it, about 1.3 eV above the valence band (from 1.0 to 1.4 eV in this cell).", "If Ca's charge in the crystal is +2, as was assumed, its vacancy leaves two holes. A U can hold them on single atoms, so relaxations were started with them on chosen atoms, and with none chosen. In the lowest, they go mainly to 1 Fe at 6.2 Å and 1 Fe at 6.3 Å from the empty site. The moment within those atoms' spheres is 4.0 μB, against 3.4 in the crystal. Of the three starts, one ended in that state. The start on 1 Fe at 3.1 Å and 1 Fe at 3.3 Å ended with them on 1 Fe at 3.1 Å and 1 Fe at 3.3 Å, 0.23 eV higher, and with a net moment of 0.0 μB in the cell against the lowest's 2.0. The start on 1 Fe at 3.1 Å and 1 Fe at 6.3 Å ended with them on 1 Fe at 3.1 Å and 1 Fe at 6.3 Å, 0.30 eV higher, and with a net moment of 0.0 μB in the cell against the lowest's 2.0. No start put a lone hole on a single anion. Other placements may be lower.", "A learned potential (PET-OMat) gave DFT its first guess, and found no other low minimum by pushing the atoms around this vacancy. Two further starting structures for DFT had a new bond between two of the vacancy's anions. Those gave no clearly lower form. Also relaxed: the same site from a starting structure with bonded anions, 0.09 eV higher (its largest move is O's 0.20 Å); the same site from a starting structure with bonded anions, 0.17 eV higher (its largest move is O's 0.23 Å).", "The remaining notes are on the crystal's structure and ground state.", "The lowest calculated mixture of competing phases rests on the fitted energy of Fe, with which that metal's compounds are usually off by 0.1 eV for each of its atoms, and seldom by over 0.3. Alloys and other metal-rich compounds of Fe are left out in r²SCAN+U, and one of them might lower the mixture."]}, "run_times": {"this_property": ["The learned potential PET-OMat, relaxations of a supercell with a vacancy (79 atoms, 1 defect position): 82 s on 16 vCPUs (AMD EPYC).", "r²SCAN+U relaxation in a fixed cell, 11 runs (6 k-points, spin-polarised): from 94 s (80 atoms, 6 steps) to 7.7 min (79 atoms, 21 steps) on 16 vCPUs, summing to 49 min.", "r²SCAN+U single point, 2 runs (40 atoms, spin-polarised): 29 s (12 k-points) and 41 s (32 k-points) on 4 vCPUs.", "r²SCAN+U single point, 2 runs (79 atoms, 16 k-points, spin-polarised): 69 s to 3.7 min each on 16 vCPUs.", "Together these used 15 vCPU-hours.", "Its runs, timed or not, include those on the perfect crystal, but not any shared ones behind its element's energy."]}}